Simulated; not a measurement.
{"formula": "Th2Al2C3", "space_group": "Pnnm", "property": "orbital make-up of the electronic states", "method": {"name": "r²SCAN, with Löwdin's projections of the states", "program": "our DFT code", "known_error": "In our tests on 61 crystals, our DFT code and VASP agreed within 0.05 eV on a centre and 1 point on a share nine times in ten, but another choice of orbitals often changes a share by 10 to 60% of itself, and typically moves a centre by 0.1 eV, or by 0.3 for an early metal's d and 0.7 for a metal's p."}, "notes": ["Our DFT code projects the states on free atoms' orbitals, made orthogonal by Löwdin's method, and our own script averages over energy, so counts and shares are approximate.", "A shell's centre is the mean energy of the middle 80% of its filled states, over all its element's atoms, and its marks are the means around their 10% and 90% points. Its count includes its share of the bonds, so a formally empty shell has one too.", "Energies are from the Fermi level, and states are counted down to −12 eV, or −17 for Th 6d, Al 3p and C 2p. A shell may have gaps between its marks, so its centre is a mean and needn't be a level. Weight in a distant band can pull a mark far out, and the centre too.", "Densities of states are of both spins, and are converged to about 5%, except beside narrow peaks and in dips. Those at the Fermi level are averaged over about 0.1 eV, so beside a steep edge they take in its tail.", "The rest of the states lies in shells that aren't named, such as most elements' outer s, or in no orbital, as between the atoms. Most metals' empty p shells aren't projected on, so their neighbours' counts and shares take in part of that weight.", "The d shell of Th is wide enough to take in part of the neighbours' states, so its weight in the filled states and at the Fermi level can be too high.", "The f shell of Th is empty in the free atom, so its count is mixed in from other states, and its weight in the filled states and at the Fermi level depends much on the projection.", "These states are calculated without spin–orbit coupling, which would split Th 5f and Th 6d."], "caution": "The crystal's structure or ground state is in some doubt; see the notes after the results.", "values": {"filled_shells": {"Th 6d": {"electrons_per_atom": 2.3, "centre_eV": null, "lower_mark_eV": null, "upper_mark_eV": -1.1}, "Th 5f": {"electrons_per_atom": 0.7, "centre_eV": -1.83, "lower_mark_eV": -6.2, "upper_mark_eV": -0.5}, "Al 3p": {"electrons_per_atom": 1.6, "centre_eV": null, "lower_mark_eV": null, "upper_mark_eV": -1.0}, "C 2p": {"electrons_per_atom": 3.3, "centre_eV": -2.44, "lower_mark_eV": -5.1, "upper_mark_eV": -0.8}}, "states_at_the_fermi_level_per_eV_per_atom": 0.06, "mean_states_per_eV_per_atom_in_ranges_from_the_fermi_level": {"−1.5 to 0 eV": 0.47, "−0.3 to 0 eV": 0.17, "0 to 0.3 eV": 0.049, "0 to 1.5 eV": 0.23}, "shares_at_the_fermi_level_percent": {"C 2p": 36, "Al 3p": 19, "Th 6d": 19, "Th 5f": 19, "the rest": 7}, "states_at_the_fermi_level_per_eV_per_atom_of_its_element": {"Th 6d": 0.041, "Th 5f": 0.039, "Al 3p": 0.041, "C 2p": 0.05}}, "structure": {"cell": {"a": 5.435, "b": 11.592, "c": 3.51}, "sites": [["Th", "4g", 0.3242, 0.3506, 0], ["Al", "4g", 0.3144, 0.0851, 0], ["C", "2a", 0, 0, 0], ["C", "4g", 0.1682, 0.6878, 0]], "relaxed_in": "r²SCAN", "starting_structure": "a calculated one from the Materials Project"}, "ground_state": {"method": "r²SCAN", "program": "our DFT code", "energy_above_hull_meV_per_atom": 0, "magnetic_order": "none"}, "notes_on_the_results": {"notes": ["Part of Th 6d lies far down, among the s bands, which pull its lower mark down to −10.0 eV, and can pull its centre too, which comes out at −3.64 eV, so neither is given as a value.", "Part of Al 3p lies far down, among the s bands, which pull its lower mark down to −10.2 eV, and can pull its centre too, which comes out at −4.08 eV, so neither is given as a value.", "Within 1.5 eV of the Fermi level the density of states, per eV and atom and averaged over about 0.1 eV, is highest (0.75) at −0.95 eV. Within 1.5 eV of the Fermi level it is lowest (0.041) at +0.10 eV.", "The remaining notes are on the crystal's structure and ground state.", "The ground state's bands, in r²SCAN, touch or overlap only slightly, and that functional can close a real gap."]}, "run_times": {"this_property": ["Our DFT code, r²SCAN single point with density of states (14 atoms, 210 k-points, 1,368-point k-mesh for the density of states): 26 s on 16 vCPUs (AMD EPYC)."]}}